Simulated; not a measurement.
{"formula": "Sr4Rh9Ga5", "space_group": "R-3m", "property": "relaxed structure and formation energy", "method": {"name": "r²SCAN", "program": "dft", "known_error": "On alloys and other crystals with few anions or none in our tests, it missed measured formation enthalpies by 0.05 eV per atom and volumes by 1.5% on average. Its competing phases and elements may have used any of our builds. Put on one zero, their energies agreed within 0.13 meV per atom in nine of ten, but about one magnetic run in fifty ended in another state."}, "notes": ["A learned potential took the relaxation's first steps, and DFT finished it. No distortion of lower symmetry was looked for, except any that an order of spins or orbitals brings, so the crystal may be unstable against one.", "The hull is built from a list of measured and predicted phases of these elements, in the same method. Most of those were relaxed by a learned potential and then loosely by DFT, which in a few left the potential's cell as it was.", "In our tests the cohesive energies of 22 transition metals missed by 0.4 eV per atom on average, and a compound carries its elements' errors in proportion.", "The states at the Fermi level are averaged over about 0.1 eV.", "A label such as Sr1 counts that element's sites, in the structure's order.", "The formation energy is relative to fcc Sr (ferromagnetic in r²SCAN, unlike the real metal; the moments lower that metal by about 8 meV per Sr atom), fcc Rh and α-Ga.", "Our list of phases has no other structure of this formula, so none was compared."], "values": {"formation_energy_eV_per_atom": -0.635, "energy_above_hull_meV_per_atom": 0, "cohesive_energy_eV_per_atom": 4.54, "band_gap_eV": 0.0, "states_at_fermi_level_per_eV_per_atom": 0.5, "unenhanced_sommerfeld_coefficient_mJ_per_K2_per_mol_of_atoms": 1.17, "density_g_per_cm3": 8.27, "volume_Å3_per_atom": 18.13, "magnetic_order": "none", "dimensions_of_bonding": 3, "is_polar": false, "nearest_neighbours_Å": {"Rh–Ga": 2.49, "Sr–Rh": 3.14, "Sr–Ga": 3.28}, "neighbours": {"Sr1": "9 Rh (6 at 3.14 and 3 at 3.20 Å), 3 Ga at 3.35 Å and 4 Sr (1 at 3.38 and 3 at 3.56 Å)", "Sr2": "6 Ga at 3.28 Å, 12 Rh (6 at 3.34 and 6 at 3.49 Å) and 2 Sr at 3.38 and 3.53 Å", "Rh1": "4 Ga at 2.53 Å, 4 Rh at 2.84 Å and 4 Sr at 3.34 Å", "Rh2": "3 Ga (2 at 2.49 and 1 at 2.62 Å), 4 Rh (2 at 2.83 and 2 at 2.85 Å) and 5 Sr (2 at 3.14, 1 at 3.20 and 2 at 3.49 Å)", "Ga1": "6 Rh at 2.62 Å and 6 Sr at 3.35 Å [icosahedron]", "Ga2 and Ga3": "6 Rh at 2.49 to 2.53 Å, 3 Ga at 3.28 Å and 3 Sr at 3.28 Å"}, "lowest_mixture_of_other_formulas": [{"formula": "Sr5Rh12Ga7", "space_group": "R-3m", "share_of_atoms": 0.917, "formation_energy_eV_per_atom": -0.654, "structure_is_by_analogy": true}, {"formula": "Sr2Rh2Ga", "space_group": "C2/c", "share_of_atoms": 0.052, "formation_energy_eV_per_atom": -0.53, "structure_is_from": "OQMD"}, {"formula": "SrRh2", "space_group": "Fd-3m", "share_of_atoms": 0.031, "formation_energy_eV_per_atom": -0.278, "structure_is_from": "the Materials Project"}], "energy_above_that_mixture_meV_per_atom": 0}, "structure": {"cell": {"a": 5.673, "c": 35.112}, "sites": [["Sr", "6c", 0, 0, 0.3533], ["Sr", "6c", 0, 0, 0.4497], ["Rh", "9d", 0.5, 0, 0.5], ["Rh", "18h", 0.1662, 0.8338, 0.9417], ["Ga", "3a", 0, 0, 0], ["Ga", "6c", 0, 0, 0.1118], ["Ga", "6c", 0, 0, 0.2215]], "relaxed_in": "r²SCAN", "before_relaxation": {"source": "a guess, made by putting other elements into another crystal's structure, and relaxing or resizing it with learned potentials", "space_group": "R-3m", "cell": {"a": 5.677, "c": 35.076}, "sites": [["Sr", "6c", 0, 0, 0.3531], ["Sr", "6c", 0, 0, 0.4494], ["Rh", "9d", 0.5, 0, 0.5], ["Rh", "18h", 0.1659, 0.8341, 0.9419], ["Ga", "3a", 0, 0, 0], ["Ga", "6c", 0, 0, 0.1118], ["Ga", "6c", 0, 0, 0.2215]]}}, "notes_on_the_results": {"notes": ["The relaxed crystal is itself among the listed phases, one built by analogy with a form of Gd₄Rh₉Ga₅.", "No lower state came from starting with parallel or opposed spins."]}, "run_times": {"relaxation_and_ground_state": ["The learned potential PET-MAD, first guess at the structure, which DFT may not use (18 atoms): 11 s on 4 vCPUs (AMD EPYC).", "r²SCAN single point, 7 runs (18 atoms): from 18 s (100 k-points, light settings) to 32 s (100 k-points, spin-polarised, light settings) on 4 vCPUs (Intel Xeon), summing to 3.0 min.", "r²SCAN single point, 6 runs: from 22 s (18 atoms, 338 k-points) to 49 s (18 atoms, 100 k-points, spin-polarised, light settings) on 16 vCPUs (Intel Xeon), summing to 3.4 min.", "r²SCAN relaxation (18 atoms, 196 k-points, 5 steps): 25 s on 16 vCPUs (Intel Xeon).", "r²SCAN single point with band energies (18 atoms, 196 k-points, bands at 94 k-points): 34 s on 16 vCPUs (Intel Xeon).", "Together these used 83 vCPU-minutes."]}}